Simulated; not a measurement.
{"formula": "ScMg2", "space_group": "I4/mmm", "property": "orbital make-up of the electronic states", "method": {"name": "r²SCAN, with Löwdin's projections of the states", "program": "our DFT code", "known_error": "In our tests on 61 crystals, our DFT code and VASP agreed within 0.05 eV on a centre and 1 point on a share nine times in ten, but another choice of orbitals often changes a share by 10 to 60% of itself, and typically moves a centre by 0.1 eV, or by 0.3 for an early metal's d and 0.7 for a metal's p."}, "notes": ["Our DFT code projects the states on free atoms' orbitals, made orthogonal by Löwdin's method, and our own script averages over energy, so counts and shares are approximate.", "A shell's centre is the mean energy of the middle 80% of its filled states, over all its element's atoms, and its marks are the means around their 10% and 90% points. Its count includes its share of the bonds, so a formally empty shell has one too.", "Energies are from the Fermi level, and states are counted down to −17 eV. A shell may have gaps between its marks, so its centre is a mean and needn't be a level. Weight in a distant band can pull a mark far out, and the centre too.", "Densities of states are of both spins, and are converged to about 5%, except beside narrow peaks and in dips. Those at the Fermi level are averaged over about 0.1 eV, so beside a steep edge they take in its tail.", "The rest of the states lies in shells that aren't named, such as most elements' outer s, or in no orbital, as between the atoms. Most metals' empty p shells aren't projected on, so their neighbours' counts and shares take in part of that weight.", "The d shell of Sc is wide enough to take in part of the neighbours' states, so its weight in the filled states and at the Fermi level can be too high."], "structure": {"cell": {"a": 3.214, "c": 13.381}, "sites": [["Sc", "2a", 0, 0, 0], ["Mg", "4e", 0, 0, 0.3314]], "relaxed_in": "r²SCAN", "starting_structure": "a calculated one from the Alexandria database"}, "values": {"filled_shells": {"Sc 3d": {"electrons_per_atom": 2.1, "centre_eV": -0.98, "lower_mark_eV": -2.5, "upper_mark_eV": -0.2}}, "states_at_the_fermi_level_per_eV_per_atom": 0.72, "mean_states_per_eV_per_atom_in_ranges_from_the_fermi_level": {"−1.5 to 0 eV": 0.65, "−0.3 to 0 eV": 0.74, "0 to 0.3 eV": 0.98, "0 to 1.5 eV": 0.75}, "shares_at_the_fermi_level_percent": {"Sc 3d": 67, "the rest": 33}, "states_at_the_fermi_level_per_eV_per_atom_of_its_element": {"Sc 3d": 1.44}}, "ground_state": {"method": "r²SCAN", "program": "our DFT code", "energy_above_hull_meV_per_atom": 6, "magnetic_order": "none"}, "notes_on_the_results": {"notes": ["Within 1.5 eV of the Fermi level the density of states, per eV and atom and averaged over about 0.1 eV, is highest (1.12) at +0.25 eV. It stays above half of that from −1.03 to +1.08 eV. Within 1.5 eV of the Fermi level it is lowest (0.43) at −1.40 eV."]}, "run_times": {"this_property": ["Our DFT code, r²SCAN single point with density of states (3 atoms, 11×11×11 k-mesh, 21×21×21 k-mesh for the density of states): 18 s on 4 vCPUs (AMD EPYC)."]}}